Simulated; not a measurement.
{"formula": "Ba2Lu2O5", "space_group": "Ima2", "property": "band gap", "method": {"name": "HSE06, without phonons or spin–orbit coupling, but for the values that name the coupling", "program": "dft", "known_error": "In our tests on 150 semiconductors to which it gave 1 to 4 eV, HSE06 missed the measured gap by 0.3 eV on average, and was up to about 1 eV too narrow in ionic ones."}, "notes": ["The change that spin–orbit coupling makes to the gap is from HSE06 made self-consistent with it."], "caution": "The crystal's structure or ground state is in some doubt; see the notes after the results.", "values": {"band_gap_eV": 3.8, "gap_type": "direct", "valence_top_at": "Γ", "conduction_bottom_at": "Γ", "least_direct_gap_eV": 3.8, "band_gap_with_spin_orbit_eV": 3.75, "least_direct_gap_with_spin_orbit_eV": 3.75}, "structure": {"cell": {"a": 16.551, "b": 6.312, "c": 6.132}, "sites": [["Ba", "8c", 0.1071, 0.0222, 0], ["Lu", "4a", 0, 0, 0.4933], ["Lu", "4b", 0.25, 0.5691, 0.0316], ["O", "4b", 0.25, 0.6412, 0.3652], ["O", "8c", 0.0113, 0.7456, 0.2461], ["O", "8c", 0.1373, 0.0642, 0.4721]], "relaxed_in": "r²SCAN", "starting_structure": "a calculated one from the Open Quantum Materials Database"}, "ground_state": {"method": "r²SCAN", "program": "dft", "energy_above_hull_meV_per_atom": 36, "band_gap_eV": 2.61, "magnetic_order": "none"}, "notes_on_the_results": {"notes": ["The remaining notes are on the crystal's structure and ground state.", "Another structure of this formula, one built by analogy in space group Pbam, lies 6 meV per atom below the crystal."]}, "run_times": {"this_property": ["HSE06 single point, 2 runs (18 atoms): 81 s (32 k-points) and 1.9 min (16 k-points) on 16 vCPUs.", "r²SCAN+SOC single point with band energies (18 atoms, 24 k-points, with a search for the band edges): 5.9 min on 16 vCPUs (AMD EPYC).", "HSE06+SOC single point with band energies (18 atoms, 16 k-points, bands at 1 k-point): 5.9 min on 32 vCPUs (Intel Xeon).", "Together these used 5.6 vCPU-hours."]}}